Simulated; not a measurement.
{"formula": "WP2", "space_group": "Cmc2_1", "property": "core-level shift in X-ray photoemission", "of": {"line": "W 4f", "reference": "tungsten, in space group 229"}, "method": {"name": "r²SCAN without spin–orbit coupling, with a core electron lifted to the Fermi level on one atom in a supercell of 36 atoms, and the valence electrons relaxed (ΔSCF). Our own script subtracts the reference crystal's result", "program": "VASP 6.6.1", "known_error": "In our tests on 43 lines of metals it missed the measured shifts by 0.3 eV on average, and Pd's and Pt's in intermetallics were about 0.6 too high."}, "notes": ["A positive shift is a higher binding energy than the reference's. The initial-state part is from the level's depth in the ground state, and the screening part is positive where the hole is screened less well than in the reference. Satellites, vibrations and surfaces are left out.", "The level's depth is from the crystal's own cell, and the screening part from two runs of the supercell with the same settings, with the hole and without. There the hole's atom is a species of its own, and the others may have softer PAW files.", "The reference was calculated at its measured structure.", "The remaining notes are on the crystal's structure and ground state.", "A real form can lie above another if it is made at high pressure or temperature. DFT can also misrank two forms, as r²SCAN puts rutile above anatase, and hcp Co above bcc."], "values": {"binding_energy_from_the_fermi_level_eV": 31.4, "binding_energy_shift_eV": 0.0, "initial_state_part_eV": 0.03, "screening_part_eV": -0.03, "counted_from": "the Fermi level", "reference_counted_from": "the Fermi level"}, "structure": {"cell": {"a": 3.184, "b": 11.17, "c": 4.99}, "sites": [["W", "4a", 0, 0.0934, 0], ["P", "4a", 0, 0.2994, 0.1986], ["P", "4a", 0, 0.4308, 0.8815]], "relaxed_in": "r²SCAN", "starting_structure": "a measured one from the Crystallography Open Database"}, "ground_state": {"method": "r²SCAN", "program": "our DFT code", "energy_above_hull_meV_per_atom": 15, "magnetic_order": "none"}, "notes_on_the_results": {"notes": ["The remaining notes are on the crystal's structure and ground state.", "The crystal lies 15 meV per atom above another structure of this formula, one from our own calculations in space group P-6m2."]}, "run_times": {"this_property": ["VASP, r²SCAN ground state with its core levels, 2 runs: 26 s (1 atom, 24×24×24 k-mesh) and 43 s (6 atoms, 1,080 k-points) on 16 vCPUs (AMD EPYC).", "VASP, r²SCAN ΔSCF core-level binding energy from a ground state and a core-hole run, 2 runs: 5.2 min (27 atoms, 4×4×4 k-mesh) and 9.8 min (36 atoms, 72 k-points) on 16 vCPUs.", "Together these used 4.3 vCPU-hours.", "Its runs, timed or not, include those on its reference."]}}